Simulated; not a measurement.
{"formula": "CaY3Ag2", "space_group": "Pmc2_1", "property": "relaxed structure and formation energy", "method": {"name": "r²SCAN", "program": "dft", "known_error": "On alloys and other crystals with few anions or none in our tests, it missed measured formation enthalpies by 0.05 eV per atom and volumes by 1.5% on average. Its competing phases and elements may have used any of our builds. Put on one zero, their energies agreed within 0.13 meV per atom in nine of ten, but about one magnetic run in fifty ended in another state."}, "notes": ["A learned potential took the relaxation's first steps, and DFT finished it. No distortion of lower symmetry was looked for, except any that an order of spins or orbitals brings, so the crystal may be unstable against one.", "The hull is built from a list of measured and predicted phases of these elements, in the same method. Most of those were relaxed by a learned potential and then loosely by DFT, which in a few left the potential's cell as it was.", "In our tests the cohesive energies of 22 transition metals missed by 0.4 eV per atom on average, and a compound carries its elements' errors in proportion.", "The states at the Fermi level are averaged over about 0.1 eV.", "A label such as Y1 counts that element's sites, in the structure's order.", "The formation energy is relative to fcc Ca, hcp Y (ferromagnetic in r²SCAN, unlike the real metal; the moments lower that metal by about 40 meV per Y atom) and fcc Ag.", "Our list of phases has no other structure of this formula, so none was compared."], "values": {"formation_energy_eV_per_atom": -0.198, "energy_above_hull_meV_per_atom": 25, "cohesive_energy_eV_per_atom": 3.56, "band_gap_eV": 0.0, "states_at_fermi_level_per_eV_per_atom": 0.89, "unenhanced_sommerfeld_coefficient_mJ_per_K2_per_mol_of_atoms": 2.1, "density_g_per_cm3": 5.19, "volume_Å3_per_atom": 27.85, "magnetic_order": "none", "dimensions_of_bonding": 3, "is_polar": true, "nearest_neighbours_Å": {"Y–Ag": 2.92, "Ca–Ag": 3.07}, "neighbours": {"Ca": "5 Ag (1 at 3.07, 2 at 3.27 and 2 at 3.64 Å), 6 Y (3 at 3.60, 2 at 3.63 and 1 at 3.78 Å) and 2 Ca at 3.87 Å", "Y1": "4 Ag (1 at 2.92, 1 at 2.93 and 2 at 3.11 Å), 6 Y (2 at 3.54, 2 at 3.60 and 2 at 3.61 Å) and 2 Ca at 3.60 and 3.78 Å", "Y2": "4 Ag (1 at 2.93, 1 at 3.06 and 2 at 3.09 Å), 4 Y (1 at 3.57, 2 at 3.61 and 1 at 3.66 Å) and 4 Ca (2 at 3.60 and 2 at 3.63 Å)", "Y3": "5 Ag (1 at 3.04, 2 at 3.27 and 2 at 3.59 Å) and 8 Y at 3.54 to 3.86 Å", "Ag1": "8 Y at 2.92 to 3.59 Å and 1 Ca at 3.07 Å", "Ag2": "5 Y at 2.93 to 3.11 Å and 4 Ca (2 at 3.27 and 2 at 3.64 Å)"}, "lowest_mixture_of_other_formulas": [{"formula": "Y2Ag", "space_group": "Pnma", "share_of_atoms": 0.75, "formation_energy_eV_per_atom": -0.221, "structure_is_by_analogy": true}, {"formula": "Ca5Ag3", "space_group": "I4/mcm", "share_of_atoms": 0.167, "formation_energy_eV_per_atom": -0.257, "structure_is_from": "the Materials Project"}, {"formula": "Ca3Ag", "space_group": "Pnma", "share_of_atoms": 0.083, "formation_energy_eV_per_atom": -0.178, "structure_is_by_analogy": true}], "energy_above_that_mixture_meV_per_atom": 25}, "structure": {"cell": {"a": 5.047, "b": 9.074, "c": 7.298}, "sites": [["Ca", "2a", 0, 0.0717, 0], ["Y", "2a", 0, 0.3324, 0.372], ["Y", "2b", 0.5, 0.1778, 0.6679], ["Y", "2b", 0.5, 0.4313, 0.0418], ["Ag", "2a", 0, 0.3563, 0.7728], ["Ag", "2b", 0.5, 0.1498, 0.2683]], "relaxed_in": "r²SCAN", "before_relaxation": {"source": "a calculated one from the Alexandria database", "space_group": "Pmc2_1", "cell": {"a": 5.057, "b": 9.167, "c": 7.255}, "sites": [["Ca", "2a", 0, 0.0675, 0], ["Y", "2a", 0, 0.3292, 0.3718], ["Y", "2b", 0.5, 0.181, 0.6718], ["Y", "2b", 0.5, 0.4348, 0.0442], ["Ag", "2a", 0, 0.3576, 0.7783], ["Ag", "2b", 0.5, 0.1473, 0.2668]]}}, "notes_on_the_results": {"notes": ["No lower state came from starting with parallel or opposed spins."]}, "run_times": {"relaxation_and_ground_state": ["The learned potential PET-MAD, first guess at the structure, which DFT may not use (12 atoms): 9 s on 4 vCPUs (AMD EPYC).", "r²SCAN single point, 11 runs (12 atoms): from 22 s (108 k-points, light settings) to 69 s (108 k-points, spin-polarised, light settings) on 4 vCPUs (AMD EPYC), summing to 9.3 min.", "r²SCAN single point, 7 runs (12 atoms): from 9 s (280 k-points) to 27 s (108 k-points, spin-polarised, light settings) on 16 vCPUs (AMD EPYC), summing to 2.4 min.", "r²SCAN relaxation (12 atoms, 120 k-points, 5 steps): 22 s on 16 vCPUs (AMD EPYC).", "r²SCAN single point with band energies (12 atoms, 144 k-points, bands at 150 k-points): 27 s on 16 vCPUs (AMD EPYC).", "Together these used 89 vCPU-minutes."]}}